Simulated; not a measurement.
{"formula": "In2(TeO3)3", "space_group": "Pnma", "property": "band gap", "method": {"name": "HSE06, without phonons or spin–orbit coupling, but for the values that name the coupling", "program": "dft"}, "notes": ["HSE06's band edges were sought on its k-mesh, at points where the ground state's bands lie at or near their edges, and where its own levels pointed to a narrower gap. So a place that symmetry doesn't fix is usually taken from those bands, and is only rough.", "The change that spin–orbit coupling makes to the gap is from HSE06 made self-consistent with it.", "Coordinates of k are in the reciprocal axes of the conventional cell."], "structure": {"cell": {"a": 8.151, "b": 18.334, "c": 5.483}, "sites": [["In", "8d", 0.1872, 0.0632, 0.2065], ["Te", "4c", 0.1535, 0.25, 0.272], ["Te", "8d", 0.1354, 0.6303, 0.1854], ["O", "4c", 0.3552, 0.25, 0.4461], ["O", "8d", 0.065, 0.572, 0.9087], ["O", "8d", 0.1534, 0.1242, 0.5417], ["O", "8d", 0.1772, 0.5414, 0.3757], ["O", "8d", 0.2087, 0.1734, 0.0513]], "relaxed_in": "r²SCAN", "starting_structure": "a calculated one from the Materials Project"}, "values": {"band_gap_eV": 4.34, "gap_type": "indirect, but nearly direct", "valence_top_at": "Γ", "conduction_bottom_at": "near k = (0.33, 0, 0.06)", "least_direct_gap_eV": 4.36, "least_direct_gap_at": "near k = (0, 0, 0.07)", "band_gap_with_spin_orbit_eV": 4.29, "least_direct_gap_with_spin_orbit_eV": 4.31}, "ground_state": {"method": "r²SCAN", "program": "dft", "energy_above_hull_meV_per_atom": 0, "band_gap_eV": 3.57, "band_gap_with_spin_orbit_eV": 3.52, "magnetic_order": "none"}, "notes_on_the_results": {"notes": ["At their nearest, the two edges' k-points lie 0.26 Å⁻¹ apart."], "on_the_method": {"known_error": "In our tests on crystals other than halides to which it gave 4 to 6 eV, HSE06 missed 14 measured band gaps by 0.4 eV on average, nearly always too narrow, and 28 edges of absorption by as much, either way."}}, "run_times": {"this_property": ["HSE06 single point with band energies, 2 runs (56 atoms): 46 s (6 k-points, bands at 2 k-points) and 76 s (8 k-points, bands at 6 k-points) on 32 vCPUs.", "HSE06+SOC single point with band energies (56 atoms, 6 k-points, bands at 2 k-points): 6.5 min on 32 vCPUs (Intel Xeon).", "Together these used 4.6 vCPU-hours."]}}